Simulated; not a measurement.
{"title": "Selective deposition: the packing of a layer of BuSH [butanethiol] on Ru(0001), with a quarter layer of O in hcp hollows (2×2)", "series": [{"series": "Selective deposition: a layer of BuSH [butanethiol] on each surface", "what_changes": "the surface"}, {"series": "Selective deposition: a layer of each inhibitor on Ru(0001), with a quarter layer of O in hcp hollows (2×2)", "what_changes": "the inhibitor"}], "layer": "a layer of C₄H₉S from BuSH, held by S–Ru bonds", "equation": "BuSH → C₄H₉S* + ½ H₂", "notation": "A star marks what is bound to the surface.", "method": {"slab": "The slab was cut from the bulk crystal, with 4 atomic layers. The lowest 2 are held at the bulk's places. Its pattern was then repeated in a wider cell. For this record DFT relaxed all but the 56 held atoms of the slab's 119 (Ru₁₁₂O₇), in a periodic cell of 14.27 by 14.27 Å at 120° (1.76 nm²) that is 27.5 Å high.", "dft": "Plane-wave PAW DFT, with a cutoff of 540 eV (around which the plane waves fade out), a 2×2 mesh of k-points shifted from Γ by 0.5 and 0.5 of a step, Gaussian smearing of 0.2 eV and a dipole correction. Each gas is one molecule in a box, at the same cutoff. Structures were converged on r²SCAN+rVV10's own forces, nearly always to 0.04 eV/Å, and to 0.1 unless a doubt says otherwise, by our optimiser, in which a learned potential only chooses the next point. Each energy is then a single point with a search for lower electronic states, magnetic ones included. The values in optB88-vdW, rev-vdW-DF2 and RPBE are such single points on r²SCAN+rVV10's structures, and not those methods' own minima or saddles. RPBE has no dispersion term, so can put a state that dispersion binds, as it does a large adsorbed molecule, far too high.", "form": "Its form is the product of a first reaction on the clean face: scission of its S–H bond on the face's metal atoms. Our rule on r²SCAN+rVV10's rates picked it as the likeliest to last, of the forms that were calculated. The hydrogen that it leaves on the face is taken to go as H₂, with no barrier calculated. The fragment may well go on to lose more, which this layer leaves out.", "search": "Molecules were added one at a time, from 1077 starts in all, which the potential PET-MAD (PET-MAD-S 1.6, learned from r²SCAN without spin), with D3(BJ) added, relaxed and ranked. The molecules could change their sites, and evenly spaced starts were tried too. The best were also annealed from 450 K with a second learned potential. At each listed coverage DFT took a few steps from the best few of each search, and relaxed the lowest. A lower packing may exist.", "lower_forms": "In r²SCAN+rVV10, the search for a precursor's reactions on this layer found the cell with 10 molecules 0.07 eV lower and the layer with a hole 0.23 eV lower. DFT relaxed each such form, in which molecules or protons have moved. The energies below are the lowest forms', but the structures, their other properties and the run times are the first search's. RPBE wasn't run on all those forms, so some energies lack it."}, "known_errors": ["This method's transition states missed our check against measurements: r²SCAN+rVV10 put 18 of 19, mostly of small molecules on silicon and metals, lower against the gas than experiments do, and was off by 0.38 eV on average (76% of their mean size, or 3.7 decades in a rate at 250 °C), and rev-vdW-DF2 by 0.30 eV (59%). A second check judged r²SCAN+rVV10's mean errors by pass marks that we fixed beforehand. Its measurements are mostly of small molecules, and its desorptions mostly of weakly bound ones, near 200 K. The 55 free-energy barriers to desorption from metals were 22% off, mostly too high, which passes, but is no better than guessing one value for all (rev-vdW-DF2 was 30% off, mostly too low, and misses). Without Au and Ag r²SCAN+rVV10's error is 32%, which would miss. The 31 on bare oxides and graphite were 18% off, which passes (rev-vdW-DF2 was 29% off, and misses). The 20 prefactors of desorption were 1.5 decades off, mostly too high, which only just passes, but is no better than guessing one value for all. The 16 free-energy barriers to a first reaction on metals were 26% off, mostly too low, which misses (rev-vdW-DF2 was 26% off, mostly too low, and misses). The 14 free-energy barriers to a layer's decomposition on metals were 51% off, mostly too high, which misses, and is no better than guessing one value for all (rev-vdW-DF2 was 50% off, and misses). The worst was four times too high, in a perfect layer that left its fragments no free site, and 3 more layers gave no value. The 10 chances that a precursor reacts at a collision were 4.2 decades off, too high in 8, which misses, and is no better than guessing one value for all (rev-vdW-DF2 was 4.0 decades off, too high in 8, and misses). About half of those references are our estimates from the dose that saturates a face, whereas the calculation is for its best site. The 12 chances that H₂ or CH₄ reacts at a collision with a metal were 1.6 decades off, too high in 12, which passes (rev-vdW-DF2 was 1.0 decades off, too high in 10, and passes). The 43 full layers' densities were 27% off, which misses. On metals the outcome was right for 42 of 43 molecules that react on heating, and 18 of 27 that leave whole, which misses. Another 5 of its slowest cases hadn't ended. No rate was checked for a precursor of Mo, Ru or Hf, on a native oxide, or for any precursor on a layer.", "Of 30 random early layers that were searched again, twice as hard and from another seed, 28 (nine on conductors) were compared in r²SCAN+rVV10, as the other two had since been given another form. The full layer's count changed in 10 (36%), by one molecule in seven and by two in three, so its density is rough. At the same coverage the mean energy of adding moved by 0.05 eV on average (4% of its mean size), either way. The first molecule's moved by over 0.1 eV in five, and by 0.69 eV (32%) at most.", "Every molecule takes one form, that of the first on the clean face, and counts only if it lies about as close to the face as that. Later reactions, such as further bonds to the face or cross-links, are left out, as are the barriers to adding each molecule. The cell holds a whole number of molecules, so the density comes in steps of 0.57 per nm². A real layer has disorder and gaps that so small a cell can't show.", "Energies are electronic ones, extrapolated to no smearing, with no zero-point, thermal or entropy terms and no spin–orbit coupling. They hold for this slab and coverage, and the slab's size wasn't varied for this case.", "These are calculated steps on ideal slabs, and no forecast of whether or where a film grows, even where the methods agree. A rule that we built on such steps called 22 of 50 published cases of selective deposition rightly (44%), where always saying “no selectivity” gets 25."], "coverages": {"about": "An energy of adding is the equation's, for each molecule that was added since the row before, and is negative where that is favourable. Heights are those of each molecule's top atom above the clean face's four highest heavy atoms. The hidden share and the widest opening (a circle's diameter) are of the molecules' van der Waals spheres, seen from straight above. The spacing is the mean distance to the nearest molecule's foot. Charges are Bader's, for each molecule's largest fragment. All but the energies are r²SCAN+rVV10's.", "in_order": [{"molecules": 0, "per_nm2": 0.0, "dipole_e_Å": -0.14, "work_function_eV": 5.29}, {"molecules": 1, "per_nm2": 0.6, "energy_of_adding_eV": {"r²SCAN+rVV10": -2.21, "rev-vdW-DF2": -1.95, "optB88-vdW": -1.94, "RPBE": -0.53}, "bonds_to_the_face": {"S–Ru": {"for_each_molecule": 3.0, "mean_Å": 2.45}}, "heights_Å": [3.6], "spacing_Å": 14.3, "hidden_share": 0.19, "widest_opening_Å": 9.9, "charge_e": -0.12, "dipole_e_Å": 0.45, "work_function_eV": 4.68}, {"molecules": 2, "per_nm2": 1.1, "bonds_to_the_face": {"S–Ru": {"for_each_molecule": 3.0, "mean_Å": 2.46}}, "heights_Å": [3.6, 3.9], "spacing_Å": 5.6, "hidden_share": 0.37, "widest_opening_Å": 7.3, "charge_e": -0.15, "dipole_e_Å": 0.84, "work_function_eV": 4.27}, {"molecules": 3, "per_nm2": 1.7, "bonds_to_the_face": {"S–Ru": {"for_each_molecule": 2.7, "mean_Å": 2.43}}, "heights_Å": [3.6, 3.6, 4.5], "spacing_Å": 5.2, "hidden_share": 0.55, "widest_opening_Å": 4.9, "charge_e": -0.17, "dipole_e_Å": 1.08, "work_function_eV": 4.02}, {"molecules": 4, "per_nm2": 2.3, "bonds_to_the_face": {"S–Ru": {"for_each_molecule": 2.0, "mean_Å": 2.34}}, "heights_Å": [4.6, 5.2, 5.2, 5.3], "spacing_Å": 5.4, "hidden_share": 0.6, "widest_opening_Å": 4.9, "charge_e": -0.16, "dipole_e_Å": 1.09, "work_function_eV": 4.02}, {"molecules": 6, "per_nm2": 3.4, "bonds_to_the_face": {"S–Ru": {"for_each_molecule": 2.0, "mean_Å": 2.34}}, "heights_Å": [4.4, 5.1, 5.2, 5.2, 5.2, 5.3], "spacing_Å": 5.4, "hidden_share": 0.87, "widest_opening_Å": 2.5, "charge_e": -0.18, "dipole_e_Å": 1.37, "work_function_eV": 3.72}, {"molecules": 7, "per_nm2": 4.0, "bonds_to_the_face": {"S–Ru": {"for_each_molecule": 2.0, "mean_Å": 2.34}}, "heights_Å": [5.2, 5.2, 5.2, 5.2, 5.2, 5.2, 5.2], "spacing_Å": 5.4, "hidden_share": 0.95, "widest_opening_Å": 0.6, "charge_e": -0.19, "dipole_e_Å": 1.49, "work_function_eV": 3.58}, {"molecules": 8, "per_nm2": 4.5, "bonds_to_the_face": {"S–Ru": {"for_each_molecule": 2.2, "mean_Å": 2.39}}, "heights_Å": [5.4, 5.5, 5.5, 5.5, 5.7, 5.7, 6.2, 6.4], "spacing_Å": 4.2, "hidden_share": 0.97, "widest_opening_Å": 0.6, "charge_e": -0.21, "dipole_e_Å": 1.59, "work_function_eV": 3.48}, {"molecules": 9, "per_nm2": 5.1, "bonds_to_the_face": {"S–Ru": {"for_each_molecule": 2.7, "mean_Å": 2.43}}, "heights_Å": [5.3, 5.6, 5.6, 5.8, 6.1, 6.2, 6.5, 6.6, 6.7], "spacing_Å": 3.8, "hidden_share": 0.99, "widest_opening_Å": 0.4, "charge_e": -0.22, "dipole_e_Å": 1.75, "work_function_eV": 3.31}, {"molecules": 10, "per_nm2": 5.7, "is": "the full layer", "bonds_to_the_face": {"S–Ru": {"for_each_molecule": 2.7, "mean_Å": 2.44}}, "heights_Å": [6.3, 6.6, 6.6, 6.7, 6.7, 6.7, 6.7, 6.7, 6.8, 7.0], "spacing_Å": 3.7, "hidden_share": 0.98, "widest_opening_Å": 0.7, "charge_e": -0.23, "dipole_e_Å": 1.85, "work_function_eV": 3.22}, {"molecules": 11, "per_nm2": 6.2, "is": "one more than the full layer", "bonds_to_the_face": {"S–Ru": {"for_each_molecule": 2.6, "mean_Å": 2.42}}, "heights_Å": [6.7, 6.7, 6.8, 6.8, 6.8, 6.8, 6.9, 6.9, 6.9, 7.0, 7.0], "spacing_Å": 3.4, "hidden_share": 0.98, "widest_opening_Å": 1.0, "charge_e": -0.23, "dipole_e_Å": 1.93, "work_function_eV": 3.14}]}, "full_layer": {"criterion": "By our own criterion the layer is full once further molecules would each gain over 1.6 eV less than the first, on average. That is, roughly and within bounds of our own, how much more weakly a molecule could bind and still be taken up and stay at 200 °C.", "molecules": 10, "per_nm2": 5.7, "count_by_each_method_among_the_listed_coverages": {"r²SCAN+rVV10": 10, "rev-vdW-DF2": 10, "optB88-vdW": 10}}, "values": [{"quantity": "the energy of adding the first molecule", "eV": {"r²SCAN+rVV10": -2.21, "rev-vdW-DF2": -1.95, "optB88-vdW": -1.94, "RPBE": -0.53}, "agreement": "The slab's 3 methods with dispersion agree on the sign, and span 0.27 eV, or 12% of r²SCAN+rVV10's value. RPBE, without dispersion, has the same sign as r²SCAN+rVV10."}, {"quantity": "the mean energy of adding a molecule, up to the full layer", "eV": {"r²SCAN+rVV10": -1.79, "rev-vdW-DF2": -1.63, "optB88-vdW": -1.71}, "agreement": "The slab's 3 methods with dispersion agree on the sign, and span 0.16 eV, or 9% of r²SCAN+rVV10's value."}], "notes": ["On a 3×3 mesh of k-points, r²SCAN+rVV10 moves the first molecule's energy by +0.00 eV (0%).", "On a 3×3 mesh of k-points, r²SCAN+rVV10 moves the full layer's mean energy by +0.00 eV (0%)."], "structure": {"about": "The full layer as r²SCAN+rVV10 relaxed it, in Å, without the hydrogens on carbon. The vacuum lies along +z.", "cell_in_the_plane": [[14.27, 0.0], [-7.14, 12.36]], "molecules": ["C -5.88 12.26 19.31; C -5.22 12.68 18.00; C -5.50 11.70 16.87; C -4.82 12.09 15.58; S -5.08 10.79 14.29", "C -1.22 2.95 19.36; C -0.46 3.26 18.08; C -0.86 2.37 16.90; C 0.05 2.62 15.71; S -0.36 1.52 14.28", "C 2.81 5.11 19.32; C 3.49 5.35 17.98; C 2.97 4.42 16.89; C 3.65 4.68 15.56; S 3.01 3.53 14.25", "C 0.18 8.05 19.45; C 1.02 8.33 18.21; C 0.61 7.50 17.00; C 1.49 7.75 15.79; S 0.90 6.74 14.38", "C -1.98 11.33 19.17; C -1.40 11.52 17.78; C -1.70 10.34 16.85; C -0.94 10.44 15.54; S -1.64 9.18 14.39", "C 2.31 13.45 19.44; C 3.00 13.68 18.10; C 2.41 12.83 16.99; C 3.06 13.08 15.63; S 2.15 12.08 14.40", "C 6.31 3.38 19.42; C 7.01 3.74 18.12; C 6.61 2.80 16.98; C 7.30 3.10 15.66; S 6.54 1.99 14.39", "C 11.04 6.10 19.49; C 11.55 6.41 18.08; C 10.88 5.56 17.01; C 11.36 5.91 15.60; S 10.33 4.96 14.40", "C 7.43 7.52 19.57; C 8.12 8.10 18.34; C 7.64 7.42 17.06; C 8.32 7.95 15.81; S 7.54 7.13 14.35", "C 4.30 10.03 19.41; C 4.96 10.27 18.05; C 4.32 9.44 16.95; C 4.95 9.74 15.60; S 4.13 8.81 14.23"], "atoms_of_the_face_that_they_are_bonded_to": "Ru 4.59 7.39 12.36; Ru -4.58 9.16 12.30; Ru -0.60 5.71 12.31; Ru 3.57 2.09 12.36; Ru 12.68 0.34 12.33; Ru -0.11 8.19 12.76; Ru 4.03 4.63 12.36; Ru 8.10 1.09 12.77; Ru 9.15 6.36 12.76; Ru -1.09 2.86 12.42; Ru -4.11 11.69 12.37; Ru 5.06 9.93 12.35; Ru 5.70 0.22 12.33; Ru 2.63 9.15 12.37; Ru 6.73 5.50 12.34; Ru 7.73 10.87 12.42; Ru 1.60 3.84 12.37; Ru -2.02 9.98 12.26; Ru 1.99 6.51 12.32; Ru 6.16 2.90 12.28; Ru 7.18 8.18 12.32; Ru 11.21 4.71 12.27; Ru 0.98 1.19 12.33; Ru 3.04 11.81 12.29"}, "run_times": ["search for a layer's packing with the learned potential PET-MAD and D3(BJ), 12 runs (133 to 287 atoms): 377 to 2,001 s each on 32 vCPUs (AMD EPYC, Intel Xeon).", "r²SCAN+rVV10 relaxation, with the learned potential PET-MAD choosing the steps, 3 runs (119 to 245 atoms): 103 to 2,607 s each on 16 vCPUs (AMD EPYC, Intel Xeon).", "r²SCAN+rVV10 single point, with a search for lower electronic states, 6 runs (119 to 217 atoms): 1,979 to 8,751 s each on 16 vCPUs (AMD EPYC, Intel Xeon).", "anneals by molecular dynamics, and relaxations with a learned potential, and not DFT, 10 runs (133 to 273 atoms): 127 to 263 s each on one shared H100.", "r²SCAN+rVV10 start of a relaxation, with the learned potential PET-MAD choosing the steps, 45 runs (133 to 259 atoms): 398 to 2,598 s each on 16 vCPUs (AMD EPYC, Intel Xeon).", "a run of the DFT code that needed more memory, 11 runs (133 to 259 atoms): 400 to 2,218 s each on 16 vCPUs (AMD EPYC, Intel Xeon).", "r²SCAN+rVV10 single point, with a search for lower electronic states, 10 runs (119 to 273 atoms): 1,148 to 3,071 s each on 32 vCPUs (AMD EPYC, Intel Xeon).", "r²SCAN+rVV10 start of a relaxation, with the learned potential PET-MAD choosing the steps, 5 runs (273 atoms): 295 to 672 s each on 32 vCPUs (Intel Xeon).", "r²SCAN+rVV10 relaxation of a molecule in the DFT code, with the learned potential PET-MAD choosing the steps, 2 runs (2 to 15 atoms): 11 to 24 s each on 8 vCPUs (AMD EPYC).", "r²SCAN+rVV10 single point of a molecule in the DFT code, with a search for lower electronic states, 2 runs (2 to 15 atoms): 20 to 27 s each on 8 vCPUs (AMD EPYC).", "search for a layer's weakest molecule with the learned potential PET-MAD and D3(BJ) (259 atoms): 278 s on 16 vCPUs (Intel Xeon).", "rev-vdW-DF2 single point, with a search for lower electronic states, 8 runs (119 to 245 atoms): 1,241 to 1,724 s each on 16 vCPUs (AMD EPYC, Intel Xeon).", "optB88-vdW single point, with a search for lower electronic states, 9 runs (119 to 245 atoms): 1,294 to 4,452 s each on 16 vCPUs (AMD EPYC, Intel Xeon).", "RPBE single point, with a search for lower electronic states, 11 runs (119 to 259 atoms): 1,173 to 4,245 s each on 16 vCPUs (AMD EPYC, Intel Xeon).", "rev-vdW-DF2 single point, with a search for lower electronic states, 4 runs (133 to 273 atoms): 562 to 649 s each on 32 vCPUs (AMD EPYC, Intel Xeon).", "optB88-vdW single point, with a search for lower electronic states, 3 runs (133 to 273 atoms): 698 to 1,176 s each on 32 vCPUs (AMD EPYC, Intel Xeon).", "RPBE single point, with a search for lower electronic states (273 atoms): 2,112 s on 32 vCPUs (Intel Xeon).", "rev-vdW-DF2 single point of a molecule in the DFT code, with a search for lower electronic states, 2 runs (2 to 15 atoms): 18 to 24 s each on 8 vCPUs (AMD EPYC).", "optB88-vdW single point of a molecule in the DFT code, with a search for lower electronic states, 2 runs (2 to 15 atoms): 16 to 21 s each on 8 vCPUs (AMD EPYC).", "RPBE single point of a molecule in the DFT code, with a search for lower electronic states, 2 runs (2 to 15 atoms): 9 to 12 s each on 8 vCPUs (AMD EPYC)."]}